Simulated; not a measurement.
{"formula": "SrHgPaBr6", "space_group": "P-31c", "property": "refractive index and optical absorption", "method": {"name": "r²SCAN+rVV10 by independent particles, moved to HSE06's gap, without excitons, local fields, phonons or spin–orbit coupling", "program": "dft", "known_error": "We have no test on magnets, and in our tests on 54 other crystals with direct gaps over 1.2 eV, it missed the refractive index measured below the gap by 3% on average."}, "notes": ["Spin–orbit coupling, which is left out, splits a partly filled f shell, and may change the gap and this spectrum markedly.", "The onsets share the error of HSE06's gap. We have no test on such magnets, and in our tests on four magnetic dioxides of actinides HSE06 missed the measured gap by 0.3 eV on average.", "The remaining notes are on the crystal's structure and ground state.", "Few compounds of Pa have been made, so a missing competing phase is likelier than usual.", "A partly filled 5f shell has several states in r²SCAN, and a calculation can end in one that is up to 0.1 eV per atom above the lowest, with another gap and another ranking of the magnetic orders.", "r²SCAN puts the filled 5f levels of protactinium too high and the empty ones too low, so the real gap may be much wider than r²SCAN's, as it was by 1.5 to 2 eV in our tests of three dioxides.", "With spin–orbit coupling a gap in r²SCAN+rVV10 is usually too narrow, so it needn't be nearer the real one than the gap without.", "r²SCAN+rVV10 can choose the wrong magnetic order, or give one to a crystal that really has none."], "caution": "Some of these results are doubtful; see the notes after them.", "values": {"refractive_index_at_long_wavelengths": 1.79, "electronic_permittivity": 3.22, "refractive_index_at_589_nm": 1.84, "birefringence_at_long_wavelengths": 0.007, "birefringence_at_589_nm": 0.007, "abbe_number": null, "onset_of_direct_absorption_at_1_per_μm_eV": 3.38, "onset_above_band_gap_eV": 0.77, "onset_of_direct_absorption_at_10_per_μm_eV": 3.95, "direct_absorption_at_589_nm_per_μm": 0, "efficiency_of_an_ideal_solar_cell_0.5_μm_thick_by_direct_absorption_percent": 2.0}, "structure": {"cell": {"a": 7.751, "c": 13.992}, "sites": [["Sr", "2c", "1/3", "2/3", 0.25], ["Hg", "2b", 0, 0, 0], ["Pa", "2d", "2/3", "1/3", 0.25], ["Br", "12i", 0.0231, 0.3948, 0.6313]], "relaxed_in": "r²SCAN+rVV10", "starting_structure": "a calculated one from the Alexandria database"}, "ground_state": {"method": "r²SCAN+rVV10", "program": "dft", "energy_above_hull_meV_per_atom": 103, "magnetic_order": "ferromagnetic", "kind_of_order_is_decided_in_this_method": false}, "notes_on_the_results": {"notes": ["Every transition is moved up by 1.52 eV, which makes the least direct gap 2.74 eV, as in HSE06. The band gap in HSE06 is 2.61 eV, and without phonons nothing is absorbed between the two.", "The transition across r²SCAN+rVV10's least direct gap, at M, is forbidden or nearly so: its Kane energy 2|p|²/m is under 0.01 eV. The first transition at that point whose mean Kane energy is 1 eV or more lies 2.14 eV higher.", "Direct absorption that is under 1 per μm, but can still matter in a thick piece, begins at the least direct gap of 2.74 eV.", "The polarisations' onsets lie close together: their spread, from where one reaches 1 per μm to where all do, is 0.03 eV.", "Up to 10 eV, the mean ε₂, smoothed by 0.1 eV, has 6 peaks, of which the lowest in energy and the most prominent are 0.47 at 3.5 eV, 2.2 at 6.2 eV, 4.8 at 7.4 eV and 4.1 at 8.9 eV.", "The mean index rises by 0.0396 from 656 to 486 nm, for an Abbe number of 21.3, which doesn't count, since the crystal absorbs at or near those wavelengths.", "Sunlight (AM1.5G) offers 4.9 mA/cm² above the band gap of 2.61 eV, of which a film 500 nm thick on a mirror, with no reflection at its front, absorbs 0.9 by direct transitions. With only the radiative loss of a perfect absorber with that gap, a film's efficiency would be 2.0%. That is as uncertain as the absorption near the edge.", "The shift exceeds the gap that it corrects, so the strength of the absorption near the edge is uncertain. Where that absorption is strong, the index is uncertain too, even at long wavelengths. In a magnet one shift for all transitions is crude, and those within an ion's own shell, which colour many such crystals, are missing. With Pa, spin–orbit coupling could lower the edge by anything from almost nothing to about 1.2 eV, and no value from this spectrum is corrected for that. If p, d or f levels of Hg and Pa form a band edge, spin–orbit coupling mixes them, which can brighten a weak or forbidden transition, though not one that parity forbids. r²SCAN+rVV10 misplaces the f levels of Pa, so the transitions from or to them are unreliable.", "The remaining notes are on the crystal's structure and ground state.", "The crystal's relaxation moved far from the starting structure.", "The crystal's strongest bonds, judged by their lengths, formed layers before its relaxation, and now form a three-dimensional network.", "The ground state's moments on protactinium are the spins alone, without the orbital moments that spin–orbit coupling brings. The real moments on protactinium, and their order, may be quite different, or they may vanish.", "The magnetic order is undecided, since the lowest states are too close to rank with confidence. The spins lie 7.8 Å or more apart and hardly couple, so they would be paramagnetic at all but the lowest temperatures."]}, "run_times": {"this_property": ["HSE06 single point with band energies (18 atoms, 12 k-points, bands at 2 k-points, spin-polarised): 7.9 min on 16 vCPUs (Intel Xeon).", "HSE06 single point with band energies (18 atoms, 12 k-points, bands at 2 k-points, spin-polarised): 2.9 min on 32 vCPUs (Intel Xeon).", "PBEsol+U single point, 2 runs (18 atoms, 2×2×2 k-mesh, spin-polarised): 20 to 28 s each on 4 vCPUs (Intel Xeon).", "PBEsol+U search for the lowest filling of the orbitals (18 atoms, 2×2×2 k-mesh, spin-polarised, light settings): 20 s on 4 vCPUs (Intel Xeon).", "r²SCAN+rVV10 single point with independent-particle optics, 2 runs (18 atoms, 75 k-points, spin-polarised): 53 s (1 k-point for the optics, 66 empty bands) and 14 min (155 empty bands, k·p interpolation between the k-points) on 16 vCPUs (Intel Xeon).", "Together these used 7.6 vCPU-hours."]}}